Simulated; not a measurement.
{"formula": "Cu2(OH)3Cl", "space_group": "C2/m", "property": "effective masses", "method": {"name": "r²SCAN without spin–orbit coupling or phonons, as the bare bands' conductivity masses, averaged over each edge's carriers at 300 K", "program": "The DFT code and BoltzTraP2 26.3.1", "known_error": "We have no test on magnets or on bands as narrow as its holes', whose masses depend strongly on the functional, and whose real carriers often hop as small polarons."}, "notes": ["A carrier's mass is the harmonic mean over directions.", "The distance to the next band is the least at one k-point, among the states within 0.1 eV of the edge.", "A density-of-states mass is that of one band with both spins which would hold as many carriers.", "The moments are held in their order, which a real crystal may have lost at 300 K. Another order, even of nearly the same energy, can halve or double a heavy mass.", "Coordinates of k are in the reciprocal axes of the conventional cell.", "The remaining notes are on the crystal's structure and ground state.", "A measured crystal that otherwise matches it is reported with a distortion to a lower symmetry, which the calculated one lacks.", "r²SCAN can choose the wrong magnetic order, or give one to a crystal that really has none."], "caution": "Some of these results are doubtful; see the notes after them.", "structure": {"cell": {"a": 10.021, "b": 6.824, "c": 6.147, "beta": 116.3}, "sites": [["Cu", "2a", 0, 0, 0], ["Cu", "2c", 0, 0, 0.5], ["Cu", "4e", 0.25, 0.25, 0], ["O", "4i", 0.2179, 0, 0.1441], ["O", "8j", 0.0475, 0.193, 0.7602], ["H", "4i", 0.2634, 0, 0.3221], ["H", "8j", 0.0208, 0.3043, 0.2842], ["Cl", "4i", 0.3131, 0, 0.6914]], "relaxed_in": "r²SCAN", "starting_structure": "a calculated one from the Materials Project"}, "values": {"electron_mass_mₑ": 2.5, "electron_masses_by_direction_mₑ": {"along b": 1.3, "along a": 3.4, "normal to the ab plane": 8.0}, "electron_density_of_states_mass_mₑ": 1.9, "effective_density_of_conduction_states_at_300_K_per_cm3": 6.8e+19, "conduction_bottom_at": "zone-boundary point k = (1, 0, 0)", "distance_to_the_next_conduction_band_of_its_spin_eV": 0.55, "distance_to_the_conduction_bottom_of_the_other_spin_eV": 0.11, "hole_mass_mₑ": 3.2, "hole_masses_by_direction_mₑ": {"at 18° from c": 2.0, "along b": 4.0, "at 18° from the normal to the bc plane": 5.7}, "hole_density_of_states_mass_mₑ": 2.0, "effective_density_of_valence_states_at_300_K_per_cm3": 7.1e+19, "valence_top_at": "Γ", "distance_to_the_next_valence_band_of_its_spin_eV": 0.61, "distance_to_the_valence_top_of_the_other_spin_eV": 0.34}, "ground_state": {"method": "r²SCAN", "program": "dft", "energy_above_hull_meV_per_atom": 6, "magnetic_order": "ferrimagnetic"}, "notes_on_the_results": {"notes": ["The gap of these bands, 0.48 eV, is well under HSE06's, 3.19, but HSE06 can overstate the gaps of such compounds, so either may be the nearer.", "The remaining notes are on the crystal's structure and ground state.", "The crystal lies 6 meV per atom above another structure of this formula, one from the Materials Project in space group P2_1/c.", "Its opposed Cu moments are equal, as in an antiferromagnet, and it counts as ferrimagnetic only because no symmetry relates their sites.", "Without a U, the gap in r²SCAN of a compound with moments on an open d shell can be several times too narrow."]}, "run_times": {"this_property": ["r²SCAN single point with band energies, 5 runs (18 atoms, 192 k-points, spin-polarised): from 15 s (bands at 56 k-points) to 32 s (bands at 320 k-points) on 16 vCPUs (AMD EPYC), summing to 2.1 min.", "BoltzTraP2, band interpolation and Boltzmann transport (18 atoms, 5 bands, 396 irreducible k-points): 6 s on 4 vCPUs (AMD EPYC).", "Together these used 34 vCPU-minutes."]}}